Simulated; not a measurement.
{"formula": "Ba3B2N4", "space_group": "Immm", "property": "band gap", "method": {"name": "HSE06, without phonons or spin–orbit coupling, but for the values that name the coupling", "program": "dft", "known_error": "In our tests on 150 semiconductors to which it gave 1 to 4 eV, HSE06 missed the measured gap by 0.3 eV on average, and was up to about 1 eV too narrow in ionic ones."}, "notes": ["HSE06's band edges were sought on its k-mesh, at points where the ground state's bands lie at or near their edges, and where its own levels pointed to a narrower gap. So a place that symmetry doesn't fix is usually taken from those bands, and is only rough.", "Coordinates of k are in the reciprocal axes of the conventional cell."], "values": {"band_gap_eV": 2.5, "gap_type": "indirect", "valence_top_at": "near k = (0.21, 0, 1)", "conduction_bottom_at": "near k = (0.43, 0, 1)", "least_direct_gap_eV": 2.66, "least_direct_gap_at": "near k = (0.36, 0, 1)", "band_gap_with_spin_orbit_eV": 2.5}, "structure": {"cell": {"a": 4.065, "b": 7.261, "c": 11.56}, "sites": [["Ba", "2a", 0, 0, 0], ["Ba", "4j", 0.5, 0, 0.3015], ["B", "4h", 0, 0.2242, 0.5], ["N", "8l", 0, 0.2467, 0.3849]], "relaxed_in": "r²SCAN", "starting_structure": "a calculated one from the Alexandria database"}, "ground_state": {"method": "r²SCAN", "program": "dft", "energy_above_hull_meV_per_atom": 28, "band_gap_eV": 1.79, "magnetic_order": "none"}, "notes_on_the_results": {"notes": ["Spin–orbit coupling doesn't change the gap in r²SCAN on this structure, and so is taken not to change HSE06's.", "The remaining notes are on the crystal's structure and ground state.", "The crystal lies 28 meV per atom above another structure of this formula, a measured one (COD 1510704) in space group P2_12_12_1."]}, "run_times": {"this_property": ["HSE06 single point with band energies (9 atoms, 72 k-points, bands at 4 k-points): 9 s on 16 vCPUs (AMD EPYC).", "r²SCAN+SOC single point with band energies (9 atoms, 48 k-points, with a search for the band edges over many further k-points): 8 s on 16 vCPUs (AMD EPYC).", "Together these used 4.5 vCPU-minutes.", "Of these, the runs added for a study of the band edges with spin–orbit coupling (methods run: r²SCAN+SOC) used 2.1 vCPU-minutes.", "A calculation may also rest on runs that weren't added for it."]}}